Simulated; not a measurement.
{"formula": "Ca2LuRuO6", "space_group": "P2_1/c", "property": "magnetic ground state among collinear orders", "method": {"name": "r²SCAN", "program": "dft", "known_error": "On insulators without a U in our tests, it told rightly whether a magnet has a net moment or is an antiferromagnet in 124 of 135, missed measured ordered moments by 0.4 μB on average, and gave an order to 9 of 22 that really have none. Its competing phases and elements may have used one too. Put on one zero, their energies agreed within 0.13 meV per atom in nine of ten, but about one magnetic run in fifty ended in another state."}, "notes": ["The moments are spins alone, and a site's is that within a sphere whose radius is about 0.4 of its atom's shortest bond. That holds only a third to three quarters of a 4d or 5d ion's spin.", "A label such as O1 counts that element's sites, in the structure's order."], "caution": "Some of these results are doubtful; see the notes after them.", "structure": {"cell": {"a": 5.507, "b": 5.71, "c": 9.599, "beta": 124.59}, "sites": [["Ca", "4e", 0.2649, 0.056, 0.7494], ["Lu", "2a", 0, 0, 0], ["Ru", "2d", 0.5, 0, 0.5], ["O", "4e", 0.1609, 0.0386, 0.2651], ["O", "4e", 0.2659, 0.6888, 0.0523], ["O", "4e", 0.3746, 0.2156, 0.0578]], "relaxed_in": "r²SCAN", "starting_structure": "a calculated one from the Open Quantum Materials Database"}, "values": {"magnetic_order": "antiferromagnetic", "kind_of_order_is_decided_in_this_method": true, "net_moment_μB_per_formula_unit": 0.0, "site_moments_μB": {"Ru": [1.59, -1.59], "O1": [0.1, -0.1], "O2": [0.12, -0.12], "O3": [0.1, -0.1]}, "list_of_orders": [{"order": "spins opposed in all of the Ru–Ru pairs at 5.51 Å, half at 5.58 Å and all at 5.71 Å", "energy_meV_per_magnetic_atom": -27}, {"order": "the ground state's order (spins opposed in none of the Ru–Ru pairs at 5.51 Å, all at 5.58 Å and none at 5.71 Å)", "energy_meV_per_magnetic_atom": -27}, {"order": "spins opposed in none of the Ru–Ru pairs at 5.51 Å, half at 5.58 Å and all at 5.71 Å", "energy_meV_per_magnetic_atom": -25}, {"order": "spins opposed in all of the Ru–Ru pairs at 5.51 Å, all at 5.58 Å and none at 5.71 Å", "energy_meV_per_magnetic_atom": -24}, {"order": "parallel spins", "energy_meV_per_magnetic_atom": 0}]}, "ground_state": {"method": "r²SCAN", "program": "dft", "energy_above_hull_meV_per_atom": 0}, "notes_on_the_results": {"notes": ["By their coarse meshes of k-points, the list's energies can be several meV off.", "With no atom moved, an order that alternates from cell to cell lies 1 meV per Ru lower than the order that the search found.", "Learned potentials relaxed some other structures of this formula and put them higher, and DFT didn't calculate them, so one may still be lower.", "Spins are parallel out to 5.51 Å, and opposed in all of the Ru–Ru pairs at 5.58 Å and in all at 5.61 Å. The spins form alternating (001) layers, 4.0 Å apart.", "This is the lowest state found from nine collinear starts. The list's distances and energies, per Ru, are from rougher runs with fewer k-points, on the structure relaxed from parallel spins. With the full k-points, and relaxed only where that promised a gain, this state lies 27 meV per Ru below parallel spins. Relaxing this order promised next to no gain, so its structure is the one to which the parallel start relaxed. The list leaves out further states, from −21 up.", "Without a U, the gap in r²SCAN of a compound with moments on an open d shell can be several times too narrow.", "The ground state leaves out spin–orbit coupling, which is strong on Ru, and can change or remove the moments, and with them the order and any gap."]}}